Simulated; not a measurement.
{"formula": "Mg2TeO5", "space_group": "C2/c", "property": "Seebeck coefficient against doping and temperature", "of": {"carriers": "holes"}, "method": {"name": "Boltzmann equation at a constant relaxation time, on HSE06's bands with spin–orbit coupling, as our own script fitted them to its levels and r²SCAN's", "program": "The DFT code and BoltzTraP2 26.3.1", "known_error": "In our only tests with gaps over 1 eV in r²SCAN, on three oxides and TiCoSb, whose gaps reach 2.2 eV, it fell short of all 14 measured coefficients, typically by a third."}, "notes": ["BoltzTraP2 interpolated the bands from 190 k-points that symmetry leaves distinct, and misses further points near the edges by about 1 meV.", "Each mass is that of one parabolic band with as many holes and the same conductivity or Seebeck coefficient.", "The values without an axis are for grains of all orientations side by side. In so low a symmetry the axes are the conductivity's principal ones, which are found anew at each doping and temperature.", "While one sign of carrier conducts, the coefficient depends on how the relaxation time changes with energy, and not on its length. The second set of values has scattering in proportion to the density of states, which in doped crystals missed measurements by more, nearly always falling short, and sometimes had the wrong sign.", "Doping only moves the Fermi level in the static crystal's bands, which is crude at 10²¹ per cm³. Phonon drag and polarons are left out, and whether the crystal can be so doped or so heated isn't calculated.", "The remaining notes are on the crystal's structure and ground state.", "The gap in r²SCAN is typically 20 to 30% too narrow, by our tests."], "caution": "Some of these results are doubtful; see the notes after them.", "values": {"net_doping_per_cm3": [1e+18, 1e+19, 1e+20, 1e+21], "seebeck_coefficient_microvolt_per_K": {"300 K": [710, 512, 314, 124], "600 K": [784, 585, 387, 194], "900 K": [828, 630, 431, 236]}, "seebeck_coefficient_with_scattering_by_density_of_states_microvolt_per_K": {"300 K": [685, 486, 288, 90], "600 K": [744, 545, 347, 150], "900 K": [787, 589, 390, 194]}, "seebeck_coefficient_by_axis_microvolt_per_K": {"best conducting": {"300 K": [712, 514, 316, 124], "600 K": [774, 576, 378, 181], "900 K": [810, 612, 414, 216]}, "second": {"300 K": [703, 504, 306, 115], "600 K": [782, 584, 386, 196], "900 K": [836, 638, 440, 246]}, "third": {"300 K": [766, 568, 372, 203], "600 K": [855, 657, 458, 259], "900 K": [878, 680, 481, 281]}}, "conductivity_over_relaxation_time_1e18_per_ohm_m_s": {"300 K": [0.0077, 0.077, 0.76, 6.9], "600 K": [0.0057, 0.057, 0.57, 5.2], "900 K": [0.0044, 0.044, 0.43, 4.1]}, "conductivity_over_relaxation_time_by_axis_1e18_per_ohm_m_s": {"best conducting": {"300 K": [0.012, 0.12, 1.2, 11], "600 K": [0.0087, 0.086, 0.86, 7.7], "900 K": [0.0062, 0.062, 0.61, 5.6]}, "second": {"300 K": [0.01, 0.1, 1.0, 8.8], "600 K": [0.0073, 0.073, 0.72, 6.5], "900 K": [0.0057, 0.057, 0.56, 5.3]}, "third": {"300 K": [0.00093, 0.0093, 0.093, 1.1], "600 K": [0.0012, 0.012, 0.13, 1.3], "900 K": [0.0013, 0.013, 0.13, 1.3]}}, "fermi_level_below_the_valence_band_top_eV": {"300 K": [-0.16, -0.1, -0.04, 0.04], "600 K": [-0.37, -0.25, -0.13, 0.0], "900 K": [-0.61, -0.43, -0.25, -0.06]}, "conductivity_mass_in_electron_masses": {"300 K": [3.7, 3.7, 3.7, 4.1], "600 K": [4.9, 4.9, 5.0, 5.4], "900 K": [6.4, 6.4, 6.5, 6.9]}, "seebeck_mass_in_electron_masses": {"300 K": [5.4, 5.4, 5.3, 4.7], "600 K": [4.7, 4.7, 4.7, 4.6], "900 K": [4.4, 4.4, 4.4, 4.3]}, "highest_power_factor_over_relaxation_time_1e10_W_per_m_K2_s": {"300 K": 12, "600 K": 20, "900 K": 23}, "doping_at_that_power_factor_per_cm3": {"300 K": 5e+20, "600 K": 1e+21, "900 K": 1e+21}, "seebeck_coefficient_at_that_power_factor_microvolt_per_K": {"300 K": 172, "600 K": 194, "900 K": 236}, "gap_of_these_bands_eV": 4.41}, "structure": {"cell": {"a": 10.36, "b": 5.153, "c": 7.182, "beta": 112.34}, "sites": [["Mg", "8f", 0.1356, 0.4837, 0.2354], ["Te", "4a", 0, 0, 0], ["O", "4e", 0, 0.8192, 0.25], ["O", "8f", 0.0775, 0.3189, 0.4562], ["O", "8f", 0.1778, 0.1403, 0.1425]], "relaxed_in": "r²SCAN", "starting_structure": "a calculated one from the Alexandria database"}, "ground_state": {"method": "r²SCAN", "program": "dft", "energy_above_hull_meV_per_atom": 10, "magnetic_order": "none"}, "notes_on_the_results": {"notes": ["The bands are r²SCAN's, corrected by a fit to HSE06's own levels at 42 k-points. Near the edges the fit misses a point that is left out of it by about 4 meV, on average.", "The bands have a gap of 4.41 eV, against a gap of 3.28 eV in r²SCAN with spin–orbit coupling.", "Within 0.3 eV of their top, the valence bands have maxima at the zone-boundary point k = (0.5, 0.5, 0) (one valley), at a point near k = (0.81, 0, −0.32) (2 valleys, 0.12 eV lower) and at a point near k = (0.01, 0.42, −0.5) (2 valleys, 0.18 eV lower). Here k is in the reciprocal axes of the conventional cell. Valleys with a barrier of under 15 meV between them count as one.", "The highest power factor is sought among the dopings of 10¹⁷ to 10²¹ per cm³ that give the coefficient the carriers' own sign, and leave the Fermi level within 0.5 eV of the gap. At 600 and 900 K it is still rising at one of those limits."]}, "run_times": {"this_property": ["r²SCAN+SOC single point with band energies, 6 runs (16 atoms, 60 k-points): from 11 s (bands at 18 k-points) to 33 s (bands at 72 k-points) on 16 vCPUs (Intel Xeon), summing to 2.0 min.", "Gaussian-process model of a hybrid's correction to the bands, 3 runs: 1 to 2 s each on 4 vCPUs (AMD EPYC), summing to 4 s.", "HSE06+SOC single point with band energies, 2 runs (16 atoms, 30 k-points, light settings): 99 s (bands at 18 k-points) and 1.7 min (bands at 12 k-points) on 16 vCPUs (Intel Xeon).", "BoltzTraP2, band interpolation and Boltzmann transport (16 atoms, 11 bands, 190 irreducible k-points): 9 s on 4 vCPUs (AMD EPYC).", "BoltzTraP2, band interpolation and search for valleys (16 atoms, 11 bands, 190 irreducible k-points): 4 s on 4 vCPUs (AMD EPYC).", "Together these used 88 vCPU-minutes."]}}